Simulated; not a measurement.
{"formula": "MnRuSb6", "space_group": "C2/m", "property": "magnetic ground state among collinear orders", "method": {"name": "r²SCAN+rVV10", "program": "dft", "known_error": "On metals of V to Ni other than oxides and halides in our tests, it told rightly whether a magnet has a net moment or is an antiferromagnet in 82 of 96, made strong magnets' net moments 14% too large on average, and gave moments to 13 of 22 that have no magnetic order. Its competing phases and elements may have used any of our builds. Put on one zero, their energies agreed within 0.13 meV per atom in nine of ten, but about one magnetic run in fifty ended in another state."}, "notes": ["The moments are spins alone, and a site's is that within a sphere whose radius is about 0.4 of its atom's shortest bond.", "A label such as Sb1 counts that element's sites, in the structure's order.", "The values with spin–orbit coupling rest on a further run, with no atom moved and the spins started along c. All the others leave it out.", "Moments that are too large can reverse the polarisation's sign, as they do in iron.", "In our tests, without rVV10, r²SCAN made most magnetic metals' net moments too large, a few by over half. A weak moment can be several times too large, and even a large one may not be real."], "caution": "Some of these results are doubtful; see the notes after them.", "structure": {"cell": {"a": 13.234, "b": 9.343, "c": 9.386, "beta": 134.84}, "sites": [["Mn", "4e", 0.25, 0.25, 0], ["Ru", "4f", 0.25, 0.25, 0.5], ["Sb", "4i", 0.1518, 0, 0.8012], ["Sb", "4i", 0.1539, 0, 0.484], ["Sb", "8j", 0.0063, 0.3408, 0.1591], ["Sb", "8j", 0.1585, 0.3464, 0.6531]], "relaxed_in": "r²SCAN+rVV10", "starting_structure": "a calculated one from the Alexandria database"}, "values": {"magnetic_order": "ferromagnetic", "kind_of_order_is_decided_in_this_method": false, "net_moment_μB_per_formula_unit": 3.02, "magnetisation_T": 0.17, "site_moments_μB": {"Mn": 3.4, "Ru": -0.1, "Sb1": -0.11, "Sb3": -0.04, "Sb4": -0.04}, "spin_polarisation_at_fermi_level_percent": -11, "with_spin_orbit": {"sizes_of_spin_moments_μB": {"Mn": 3.41}, "net_spin_moment_μB_per_formula_unit": 3.03}, "without_it_on_the_same_k_points": {"sizes_of_spin_moments_μB": {"Mn": 3.41}, "net_spin_moment_μB_per_formula_unit": 3.02}, "list_of_orders": [{"order": "parallel spins", "energy_meV_per_magnetic_atom": 0}, {"order": "spins opposed in none of the Mn–Mn pairs at 4.67 Å, all at 6.62 Å and all at 6.65 Å", "energy_meV_per_magnetic_atom": 1.7}, {"order": "spins opposed in none of the Mn–Mn pairs at 4.67 Å, none at 6.62 Å and all at 6.65 Å", "energy_meV_per_magnetic_atom": 8.3}, {"order": "spins opposed in none of the Mn–Mn pairs at 4.67 Å, all at 6.62 Å and none at 6.65 Å", "energy_meV_per_magnetic_atom": 8.3}, {"order": "spins opposed in all of the Mn–Mn pairs at 4.67 Å, none at 6.62 Å and none at 6.65 Å", "energy_meV_per_magnetic_atom": 27}]}, "ground_state": {"method": "r²SCAN+rVV10", "program": "dft", "energy_above_hull_meV_per_atom": 15}, "notes_on_the_results": {"notes": ["By their coarse meshes of k-points, the list's energies can be several meV off.", "The polarisation is averaged over about 0.1 eV, and is negative since it favours the minority spin.", "The magnetic order is undecided, since the lowest states are too close to rank with confidence. One of them has opposed spins and no net moment, and the values are for another.", "This is the lowest state found from ten collinear starts. The list's distances and energies, per Mn, are from rougher runs with fewer k-points, on the structure relaxed from parallel spins. With the full k-points, and relaxed only where that promised a gain, the best other state lies 1.8 meV per Mn higher. The list leaves out further states, from +12.8 up."]}}